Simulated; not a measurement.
{"step": "Al(CH3CH(CH2)CH3)2I* → Al(CH3CH(CH2)CH3)I* + CH3CH(CH2)CH3*", "abbreviations": {"CH3CH(CH2)CH3": "isobutyl, C4H9"}, "face": "γ-TiAl(110)", "about": "Part of a network of reactions for the thermal atomic layer deposition of TiAl on itself. The slab was cut from the crystal at rev-vdW-DF2's lattice (a = 2.808, c = 4.064 Å), and is 8.4 Å thick, with its lowest 57% of atoms held and Al outermost. Its indices are those of the usual four-atom cell, whose a is √2 times that one. In rev-vdW-DF2 it had the lowest surface energy, by only 1 to 3%, of 8 endings of 5 low-index faces that aren't polar, each in its smallest cell, at chemical potentials midway between those of the film's equilibria with its two neighbouring solids. In rev-vdW-DF2's tests of this slab with Cl, CO and an adatom, a finer k-mesh than the energies' moved an energy of adsorption by up to 0.02 eV (1.3%), a wider cell (where the site was the same) by 0.02 eV (1.4%), and more held layers by 0.09 eV (6.0%), where the percentages are of those energies' mean size. The film is taken to be this form of the crystal, though it may grow in another, or be amorphous. The clean slab has no moment in rev-vdW-DF2, but r²SCAN+rVV10 has a magnetic state that is 5 meV an atom lower, which isn't used.", "method": "Plane-wave PAW DFT in our DFT code. rev-vdW-DF2 made the structures and vibrations, from starts that learned potentials proposed, and r²SCAN+rVV10, optB88-vdW and RPBE are single points on those structures. optB88-vdW is close kin to rev-vdW-DF2, so their agreement shows little, and RPBE has no dispersion, so it binds large fragments too weakly. A star marks what is adsorbed. Each fragment is alone in its cell on a clean face, where a film that grows is crowded and rough. Energies are electronic, with no zero-point energy unless they say so. The slab is Al64Ti48, with its lowest 64 atoms held, in a cell of 1.83 nm² by 27.5 Å, with a dipole correction. Its k-mesh is 2×2 shifted for structures and 2×2 shifted for energies, which are extrapolated from a Gaussian smearing of 0.2 eV. Each energy had a search for lower electronic states. rev-vdW-DF2's also tested for a magnet, and the other methods have spin only where it found one. Wavenumbers are with the slab held still, so by the reduced mass the stretch of a bond to one of its atoms is too low, by up to about half where that atom is much the lighter. Reactants and products are each at their lowest found, and apart, from runs that aren't among those timed here. Free molecules and solids were relaxed in rev-vdW-DF2 too, in cells and meshes of their own, and each method has one cutoff for them and the slab. Atoms count as bonded within 1.22 times the sum of their covalent radii plus 0.1 Å, and hollows of different stacking aren't told apart.", "search": "The learned potential PET-MAD began 18 scans and 40 guesses with the bonds half made, and refined the lowest, which it also tried at 24 other places. Another learned potential climbed from 32 copies of the lowest tops. DFT tried 3 of the lowest paths, and a lower one may exist. Moves between sites and conformers are taken to be faster than the step. One calculator jumped between all these structures, which is the likely cause of any warning on its trajectory's energy.", "known_errors": ["Against 15 barriers of small molecules on Ru, Rh, Ir and NiAl, derived from measurements (three are those of functionals that match molecular beams, one of them RPBE), the mean absolute error was 0.41 eV (46% of the mean size) in rev-vdW-DF2, 0.50 (55%) in r²SCAN+rVV10, 0.35 (39%) in optB88-vdW and 0.16 (18%) in RPBE. On average rev-vdW-DF2 put the 7 from the gas 0.56 eV (77%) too low, the 5 splittings on the surface 0.29 eV (31%) too low and the 3 recombinations 0.28 eV (22%) too high. In rev-vdW-DF2, 29 differences between them of over 0.2 eV (0.87 on average) were 58% off, and 86% had the right sign. So rev-vdW-DF2 missed our pass mark (0.2 eV and 25%, with differences under 50% off and 85% right in sign). RPBE met it. Trends between faces are barely tested. No measured case had a halogen, a precursor or a large ligand, or was on Mo or a silicide.", "In all 26 whole reactions that were checked against tabulated enthalpies (of metal halides, carbonyls and RuO₄), all four methods put the way from the gaseous precursor to the film too far uphill, by a mean 1.6 to 1.9 eV a molecule (47% to 57% of the mean size). Their spread doesn't show this error, and how it's shared among the steps is unknown.", "A random 162 steps were searched again on PET-MAD alone, about three times as hard and from another seed. In rev-vdW-DF2 its top was over 0.1 eV lower (about 14% of a typical barrier) in 24, and that much higher in 11. Only 10 of the lower ones were converged saddles that lead to the products, and those were at most 0.5 eV lower.", "As a test of the program alone, VASP made r²SCAN+rVV10 single points on the same structures for 1099 steps of smaller fragments without spin. Its barriers differed from our DFT code's by a mean 0.004 eV (0.6% of their mean size), and by at most 0.03."], "outcome": "The top is a saddle that was converged on DFT's forces, with a negative curvature along its mode. DFT relaxations from its two sides gave the structures before and after it. Those could stop at 0.05 eV/Å, so either may be a shelf and no true minimum.", "top_above_the_reactants_eV": {"rev-vdW-DF2": 0.01, "r²SCAN+rVV10": 0.02, "optB88-vdW": 0.01, "RPBE": 0.0, "range": "0.02 eV, of values near zero (0.01 eV without RPBE)"}, "top_above_the_free_molecule_eV": {"rev-vdW-DF2": -1.54, "r²SCAN+rVV10": -1.65, "optB88-vdW": -1.58, "RPBE": -0.07, "range": "1.58 eV, 131% of their mean size (0.11 eV without RPBE)", "signs": "agree"}, "reaction_energy_eV": {"rev-vdW-DF2": -0.17, "r²SCAN+rVV10": -0.1, "optB88-vdW": -0.18, "RPBE": -0.46, "range": "0.36 eV, 158% of their mean size (0.08 eV without RPBE)", "signs": "agree"}, "rates": {"about": "By transition-state theory, at kT/h over the highest in free energy of the top and the two sides, with no tunnelling, diffusion or count of equivalent paths. Where two fragments meet, a constant is per site, and is to be multiplied by both coverages. The adsorbate's atoms vibrate harmonically on a rigid slab, with imaginary modes and those under 50 cm⁻¹ raised to that, which understates the entropy of what is loosely bound.", "°C": [200, 300, 400], "forward": {"rev-vdW-DF2_zero_point_change_to_the_top_eV": -0.01, "rev-vdW-DF2_prefactor_over_the_top_at_300_°C_per_s": "2.4e+12", "log10_rate_constant_per_s": {"rev-vdW-DF2": [12.4, 12.4, 12.4], "r²SCAN+rVV10": [12.2, 12.2, 12.3], "optB88-vdW": [12.4, 12.4, 12.4], "RPBE": [12.4, 12.4, 12.5], "range": [0.2, 0.2, 0.2], "range_without_RPBE": [0.2, 0.2, 0.1]}}, "backward": {"rev-vdW-DF2_zero_point_change_to_the_top_eV": 0.02, "rev-vdW-DF2_prefactor_over_the_top_at_300_°C_per_s": "3.6e+11", "log10_rate_constant_per_s": {"rev-vdW-DF2": [9.4, 9.8, 10.1], "r²SCAN+rVV10": [10.1, 10.4, 10.5], "optB88-vdW": [9.3, 9.7, 10.0], "RPBE": [6.5, 7.4, 8.0], "range": [3.6, 3.0, 2.5], "range_without_RPBE": [0.8, 0.7, 0.5]}}, "from_the_gas": {"about": "Of an ideal gas that is trapped at every collision, and then either leaves or takes this step, on 15 sites a nm².", "collisions_per_site_and_s_at_10_Pa": [4900.0, 4500.0, 4100.0], "log10_chance_per_collision": {"rev-vdW-DF2": [0.0, 0.0, 0.0], "r²SCAN+rVV10": [0.0, 0.0, 0.0], "optB88-vdW": [0.0, 0.0, 0.0], "RPBE": [-6.5, -6.4, -6.4], "range": [6.5, 6.4, 6.4], "range_without_RPBE": [0.0, 0.0, 0.0]}}}, "in_rev-vdW-DF2": {"apart": {"Al(CH3CH(CH2)CH3)2I*": "Al to 3 Al and 1 Ti; C to 1 Al; I to 1 Al", "Al(CH3CH(CH2)CH3)I*": "Al to 4 Al and 1 Ti; I to 1 Al", "CH3CH(CH2)CH3*": "C to 1 Al"}, "along_the_path": {"before": {"eV_against_the_top_on_the_structures_mesh": -0.01, "parting_Al1–C2_Å": 2.24, "bonded": "Al to 3 Al and 1 Ti; C to 1 Al; I to 1 Al"}, "top": {"eV_against_the_top_on_the_structures_mesh": 0.0, "parting_Al1–C2_Å": 2.46, "bonded": "Al to 3 Al and 1 Ti; C to 1 Al; I to 1 Al"}, "after": {"eV_against_the_top_on_the_structures_mesh": -0.2, "parting_Al1–C2_Å": 3.48, "bonded": "Al to 4 Al and 1 Ti; C to 1 Al; I to 1 Al"}}, "at_the_top": {"bonds_to_the_slab_Å": {"Al1–Al(s)": [2.63, 2.94, 2.99], "Al1–Ti(s)": [2.79], "C2–Al(s)": [2.16], "I28–Al(s)": [2.76]}, "own_bonds_Å": {"Al1–C2": 2.46, "C2–C5": 1.54, "C5–C7": 1.53, "C5–C11": 1.53, "Al1–C15": 2.01, "C15–C18": 1.53, "C18–C20": 1.53, "C18–C24": 1.53, "Al1–I28": 2.93}, "bader_charge_e": -1.12, "bader_charges_e": {"Al1": 1.15, "C2": -0.8, "C5": 0.09, "C7": 0.02, "C11": 0.0, "C15": -0.64, "C18": 0.07, "C20": 0.02, "C24": 0.01, "I28": -0.71}, "work_function_eV": {"clean": 4.27, "with_it": 4.29}, "d_band_centre_of_the_bonded_atoms_when_clean_eV": 1.13, "largest_move_of_a_slab_atom_Å": 0.26, "wavenumbers_cm-1": "71i 26 34 50 59 74 81 86 92 98 106 132 148 155 194 217 242 248 251 272 290 343 372 379 392 413 486 573 605 638 802 806 890 903 922 930 941 942 986 1001 1046 1054 1144 1147 1151 1159 1185 1194 1293 1299 1309 1312 1339 1346 1359 1362 1368 1381 1416 1430 1433 1435 1442 1446 1447 1451 2811 2813 2866 2898 2902 2919 2920 2921 2929 2945 2959 2960 2983 2985 2988 2989 2990 2999", "structure_Å": "Al1 0.00 0.00 1.57; C2 2.08 1.02 2.39; H3 2.98 1.60 2.07; H4 1.40 1.83 2.72; C5 2.53 0.19 3.61; H6 1.67 -0.37 4.00; C7 3.01 1.13 4.72; H8 3.30 0.56 5.62; H9 3.88 1.71 4.39; H10 2.22 1.84 5.01; C11 3.62 -0.82 3.25; H12 3.27 -1.54 2.50; H13 4.51 -0.30 2.86; H14 3.94 -1.39 4.13; C15 -1.01 0.92 3.04; H16 -0.69 1.98 2.97; H17 -0.61 0.55 4.01; C18 -2.54 0.88 3.06; H19 -2.89 1.14 2.04; C20 -3.11 1.95 4.00; H21 -4.21 1.95 3.98; H22 -2.79 1.77 5.04; H23 -2.76 2.96 3.72; C24 -3.10 -0.50 3.42; H25 -2.75 -1.28 2.72; H26 -4.20 -0.50 3.40; H27 -2.76 -0.81 4.42; I28 0.17 -2.62 2.85; Ti(s) -0.25 -0.08 -1.21; Al(s) -0.20 2.44 -0.05; Al(s) -0.35 -2.60 0.15; Al(s) 2.14 0.77 0.24"}}, "notes": ["Whatever has over nine atoms other than H is in a wider cell than the rest. Each energy is taken against its own cell's clean slab.", "No barrier was sought between the gas and its adsorbed state."], "run_times": ["a search for a fragment's poses with the learned potential PET-MAD (140 atoms): 2,451 s on 16 vCPUs (Intel Xeon).", "a search for a step's saddles with the learned potential PET-MAD (140 atoms): 1,802 s on 16 vCPUs (AMD EPYC).", "rev-vdW-DF2 search for a saddle and its ends in our DFT code, with the learned potential PET-MAD choosing the steps, 2 runs (140 atoms): 599 to 1,051 s each on 16 vCPUs (AMD EPYC).", "rev-vdW-DF2 relaxation of a slab in our DFT code (112 atoms): 58 s on 16 vCPUs (AMD EPYC).", "rev-vdW-DF2 single point on a slab in our DFT code, with a search for lower electronic states, 3 runs (112 to 140 atoms): 32 to 631 s each on 16 vCPUs (AMD EPYC, Intel Xeon).", "r²SCAN+rVV10 single point on a slab in our DFT code, with a search for lower electronic states, 2 runs (112 to 140 atoms): 96 to 425 s each on 16 vCPUs (AMD EPYC, Intel Xeon).", "optB88-vdW single point on a slab in our DFT code, with a search for lower electronic states, 2 runs (112 to 140 atoms): 53 to 182 s each on 16 vCPUs (AMD EPYC, Intel Xeon).", "RPBE single point on a slab in our DFT code, with a search for lower electronic states, 2 runs (112 to 140 atoms): 35 to 89 s each on 16 vCPUs (AMD EPYC, Intel Xeon).", "searches for saddles and their ends with a learned potential, and not DFT (140 atoms): 30 s on one shared H100.", "rev-vdW-DF2 force constants of an adsorbate by finite differences in our DFT code, 5 runs (140 atoms): 1,266 to 3,598 s each on 16 vCPUs (AMD EPYC, Intel Xeon)."]}